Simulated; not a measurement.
{"formula": "ZrTi2Mn", "space_group": "Immm", "property": "electric field gradients and quadrupole couplings", "method": {"name": "r²SCAN", "program": "dft", "known_error": "In our tests on 74 crystals, 83 quadrupole couplings of various elements lay typically 10% from the measured ones, and within 25% four times in five, though small ones can be far off."}, "notes": ["The gradients are for atoms at rest. Vzz is the tensor's principal value of largest size. A coupling is the size of eQVzz/h, for the isotope's tabulated quadrupole moment Q (Stone, IAEA, INDC(NDS)-0833, 2021)."], "caution": "Some of these results are doubtful; see the notes after them.", "values": {"sites": {"Zr": {"Vzz_1e21_V_per_m2": -6.77, "asymmetry": 0.28, "isotope": "91Zr", "quadrupole_coupling_size_MHz": 28.8, "highest_NQR_line_MHz": 8.51}, "Ti": {"Vzz_1e21_V_per_m2": 3.11, "asymmetry": 0.04, "isotope": "49Ti", "quadrupole_coupling_size_MHz": 18.6, "highest_NQR_line_MHz": 3.98}, "Mn": {"Vzz_1e21_V_per_m2": 3.45, "asymmetry": 0.56, "Vzz_axis": "along c", "isotope": "55Mn", "quadrupole_coupling_size_MHz": 27.5, "highest_NQR_line_MHz": 7.83}}}, "structure": {"cell": {"a": 3.104, "b": 4.63, "c": 9.32}, "sites": [["Zr", "2a", 0, 0, 0], ["Ti", "4j", 0.5, 0, 0.29], ["Mn", "2c", 0.5, 0.5, 0]], "relaxed_in": "r²SCAN", "starting_structure": "a calculated one from the Alexandria database"}, "ground_state": {"method": "r²SCAN", "program": "dft", "energy_above_hull_meV_per_atom": 54, "magnetic_order": "none"}, "notes_on_the_results": {"notes": ["By Löwdin's projections, Mn's d orbitals hold 6.06 electrons, and dxy + dx²−y² − (dxz + dyz)/2 − dz² is +0.01, with z along the axis of Vzz. These counts move charge from anions to cations, so they compare only between sites with like neighbours, and to about 0.03 electron. A positive imbalance makes Vzz more positive, but uneven p orbitals, which aren't counted, often outweigh it.", "At Zr and Ti, a coarser mesh of k-points may change the gradient by up to a quarter, or by 0.04 × 10²¹ V/m² where it is small."]}, "run_times": {"this_property": ["r²SCAN single point with electric field gradients, 2 runs (4 atoms): 12 s (6,000 k-points) and 30 s (15,552 k-points) on 16 vCPUs (AMD EPYC).", "r²SCAN single point (4 atoms, 3,000 k-points): 31 s on 4 vCPUs (AMD EPYC).", "Together these used 13 vCPU-minutes."]}}